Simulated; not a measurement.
{"formula": "Nd2O2S", "space_group": "P-3m1", "property": "lattice thermal conductivity", "of": {"temperature_K": 300}, "method": {"name": "the phonons' Boltzmann equation with three-phonon, four-phonon and isotope scattering, and wave-like tunnelling between branches, on forces from r²SCAN", "program": "Our DFT code, phono3py 4.13 and FourPhonon 1.3, with our own scripts for the force constants", "known_error": "In our test of r²SCAN near 300 K on 44 crystals that are bonded in three dimensions, it lay typically 13% above single crystals' measured values and 50% above polycrystals', and one in ten was off by a factor of 2."}, "notes": ["The crystal is taken as perfectly ordered, and any mixing of its elements on one kind of site, as in a solid solution, would usually lower the conductivity, and greatly if their masses differ widely.", "The conductivity is a mean over directions, for the perfect lattice as it is at 0 K, whether or not that survives to this temperature.", "The force constants were fitted to the forces in 114 randomly displaced supercells, with Born charges found by perturbation theory in our DFT code with r²SCAN.", "The strongest bonds set the cubic forces' share, which says little of a loosely held atom.", "The carriers' medians are weighted by the heat that each mode carries, and that of the free path needn't be the product of the other two. These medians follow whichever modes still carry the heat, so more scattering can raise them.", "Branches are counted from the lowest at each wavevector.", "The phonons' mesh has 2,601 wavevectors, and a listed mode's share of the heat is that of all its equivalent wavevectors together. The modes nearest Γ also stand for the longer waves that the mesh misses, so their shares, and those of the lowest frequencies, depend on the mesh.", "Tunnelling between branches is in the conductivity, and is left out of the shares of the heat and of the medians.", "The grains' walls are taken to scatter every phonon. The values by axis within one grain have the bulk crystal's tunnelling.", "The 4f levels of Nd, which scatter phonons and hold heat in a real crystal, are left out.", "Wavevectors q are in the reciprocal axes of the conventional cell.", "Our tests of these vibrations against measurement had no crystal with a partly filled 4f shell in the core.", "The remaining notes are on the crystal's structure and ground state.", "Nd is calculated as trivalent, with its 4f electrons held in the core, so their moment and levels are left out. Its PAW file is pslibrary's, regenerated with an added f projector that was set by agreement with VASP.", "The gap in r²SCAN is usually too narrow, but the 4f levels that are left out, above all Pr's and Tb's, can really lie inside a wide gap, and make the real one narrower still."], "values": {"conductivity_W_per_m_K": 14, "conductivity_by_axis_W_per_m_K": {"a": 16, "b": 16, "c": 11}, "isotopically_pure_conductivity_W_per_m_K": 14, "conductivity_in_100_nm_grains_W_per_m_K": 7.6, "conductivity_by_axis_within_one_100_nm_grain_W_per_m_K": {"a": 9.0, "b": 9.0, "c": 4.7}, "frequency_below_which_heat_is_carried_in_100_nm_grains_cm-1": {"50%": 88, "90%": 178}, "percent_of_heat_by_the_lowest_three_branches_in_100_nm_grains": 73, "lattice_thermal_diffusivity_mm2_per_s": 7.3, "isochoric_heat_capacity_MJ_per_m3_K": 1.92, "heat_carriers": {"median_free_path_nm": 74, "median_speed_km_per_s": 2.7, "median_lifetime_ps": 25, "percent_of_heat_capacity_that_carries_half_the_heat": 1.5}, "frequency_below_which_heat_is_carried_cm-1": {"50%": 65, "90%": 140}, "percent_of_heat_by_frequency_cm-1": {"0 to 20": 3, "20 to 40": 23, "40 to 60": 17, "60 to 80": 18, "80 to 100": 15, "100 to 120": 9, "120 to 140": 5, "140 to 160": 3, "160 to 180": 2, "180 to 200": 1, "over 200": 4}, "percent_of_heat_by_branch": {"1": 29, "2": 24, "3": 31, "4": 5, "5": 5, "6": 2, "7 to 15": 4}, "modes_that_carry_the_most_heat": [{"branch": 3, "at": "q = (1/17, 0, 0)", "equivalent_wavevectors": 6, "frequency_cm-1": 31, "speed_km_per_s": 5.5, "lifetime_ps": 160, "percent_of_heat": 6.3}, {"branch": 3, "at": "q = (0, 0, 1/9)", "equivalent_wavevectors": 2, "frequency_cm-1": 29, "speed_km_per_s": 5.3, "lifetime_ps": 320, "percent_of_heat": 4.2}, {"branch": 3, "at": "q = (1/17, 0, 1/9)", "equivalent_wavevectors": 6, "frequency_cm-1": 44, "speed_km_per_s": 5.4, "lifetime_ps": 73, "percent_of_heat": 2.5}, {"branch": 1, "at": "q = (0, 1/17, 1/9)", "equivalent_wavevectors": 6, "frequency_cm-1": 24, "speed_km_per_s": 3.0, "lifetime_ps": 210, "percent_of_heat": 2.2}, {"branch": 3, "at": "q = (1/17, 1/17, 1/9)", "equivalent_wavevectors": 12, "frequency_cm-1": 61, "speed_km_per_s": 5.1, "lifetime_ps": 31, "percent_of_heat": 1.5}, {"branch": 1, "at": "q = (1/17, 0, 0)", "equivalent_wavevectors": 6, "frequency_cm-1": 16, "speed_km_per_s": 2.9, "lifetime_ps": 140, "percent_of_heat": 1.5}, {"branch": 3, "at": "q = (0, 1/17, 1/9)", "equivalent_wavevectors": 6, "frequency_cm-1": 43, "speed_km_per_s": 5.3, "lifetime_ps": 44, "percent_of_heat": 1.4}, {"branch": 1, "at": "q = (0, 2/17, 1/9)", "equivalent_wavevectors": 6, "frequency_cm-1": 36, "speed_km_per_s": 2.6, "lifetime_ps": 210, "percent_of_heat": 1.3}], "heat_capacity_weighted_anharmonic_linewidth_percent_of_frequency": 1.2, "cubic_forces_at_classical_thermal_displacements_percent_of_harmonic": 15, "four_phonon_percent_of_heat_carrying_phonons_scattering": 4, "tunnelling_percent_of_conductivity": 1}, "structure": {"cell": {"a": 3.971, "c": 6.836}, "sites": [["Nd", "2d", "1/3", "2/3", 0.2808], ["O", "2d", "1/3", "2/3", 0.629], ["S", "1a", 0, 0, 0]], "relaxed_in": "r²SCAN", "starting_structure": "a measured one from the Crystallography Open Database"}, "ground_state": {"method": "r²SCAN", "program": "our DFT code", "energy_above_hull_meV_per_atom": 0, "magnetic_order_without_4f_moments": "none"}, "notes_on_the_results": {"notes": ["The conductivity would be 5% higher without four-phonon scattering, and 2% lower in the relaxation-time approximation.", "Our own correction for the longest sound waves, which phono3py's mesh samples poorly, gives 10% of the conductivity.", "By the fitted force constants, the lowest optical mode at Γ is 107 cm⁻¹, moving the atoms mostly perpendicular to c, with 98% of its kinetic energy on Nd; and the lowest mode of the waves that double the cell, at A, is 64 cm⁻¹, moving the atoms mostly perpendicular to c, with 92% of its kinetic energy on Nd.", "A separate calculation of its harmonic spectrum, by frozen waves, found no imaginary mode at its own wavevectors."]}, "run_times": {"this_property": ["Drawing of randomly displaced supercells: 1 s on 4 vCPUs (AMD EPYC).", "Our DFT code, r²SCAN single point, 116 runs: from 8 s (20 atoms, 2×2×2 k-mesh) to 28 s (30 atoms, 12 k-points) on 4 vCPUs (AMD EPYC), summing to 25 min.", "Our DFT code, r²SCAN single point, 2 runs (30 atoms, 18 k-points): 11 to 16 s each on 16 vCPUs (AMD EPYC).", "Our DFT code, r²SCAN DFPT permittivity and Born charges with their ground state (5 atoms, 144 k-points, 144-point k-mesh for the field's response in a reduced basis, 600-point k-mesh for the sum of the electric susceptibility): 58 s on 4 vCPUs (AMD EPYC).", "phono3py and FourPhonon, phonon Boltzmann transport with three-phonon scattering and randomly sampled four-phonon processes, after a fit of force constants to given forces (5 atoms, 2,601 three-phonon q-points): 2.6 min on 16 vCPUs (AMD EPYC).", "Together these used 2.5 vCPU-hours."]}}